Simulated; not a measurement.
{"formula": "YCoP", "space_group": "I4_1md", "property": "Bader charges", "method": {"name": "r²SCAN, with Bader's analysis of the density", "program": "our DFT code", "known_error": "In our tests on over 100 crystals, our DFT code's and VASP's mean charges of an element differed by 0.01 e in the median, and by about 0.3 e at most, in perchlorates, where our DFT code's match a calculation with all the electrons."}, "notes": ["A Bader charge is not an oxidation state: in a salt it's usually smaller, and in an alloy it also counts how the atoms share the space.", "Our own script averages the atoms' charges, and gives any maximum of the density on a bond between two like atoms of a non-metal or metalloid to those atoms.", "Electrons between the atoms, as in an electride, count as an atom's unless the density has a maximum there.", "The remaining notes are on the crystal's structure and ground state.", "r²SCAN puts the magnetic metals Cr, Fe and Co too low in energy beside many of their compounds, so one that has been made can seem unstable, most of all where that element is among its competing phases.", "r²SCAN can give a metal moments that are too large, or that the real one lacks, and can choose the wrong order."], "caution": "The crystal's structure or ground state is in some doubt; see the notes after the results.", "structure": {"cell": {"a": 3.898, "c": 13.225}, "sites": [["Y", "4a", 0, 0, 0], ["Co", "4a", 0, 0, 0.4124], ["P", "4a", 0, 0, 0.5811]], "relaxed_in": "r²SCAN", "starting_structure": "a calculated one from the Alexandria database"}, "values": {"mean_charges_e": {"Y": 1.74, "Co": -0.47, "P": -1.27}, "mean_basin_volumes_Å3": {"Y": 14.4, "Co": 15.4, "P": 20.4}}, "ground_state": {"method": "r²SCAN", "program": "our DFT code", "energy_above_hull_meV_per_atom": 163, "magnetic_order": "ferromagnetic", "kind_of_order_is_decided_in_this_method": false}, "notes_on_the_results": {"notes": ["The remaining notes are on the crystal's structure and ground state.", "The magnetic order is undecided, since the lowest states are too close to rank with confidence."]}, "run_times": {"this_property": ["Our DFT code, r²SCAN single point with Bader charges (6 atoms, 1,152 k-points, spin-polarised): 2.3 min on 4 vCPUs (AMD EPYC)."]}}